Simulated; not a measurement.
{"formula": "SrAu3Al3", "space_group": "P2_1/m", "property": "plasma frequency and Fermi velocity", "method": {"name": "r²SCAN", "program": "The DFT code and BoltzTraP2 26.3.1", "known_error": "In our tests on 28 metals, its plasma frequencies missed the measured ones by 13% in the median and were mostly too high, most of all in the magnets Fe and FeSn, at 1.7 and 2.6 times the measured."}, "notes": ["BoltzTraP2 interpolated the bands from 4071 irreducible k-points. The sums over the Fermi surface are at 300 K, without spin–orbit coupling. The plasma frequency is Drude's, unscreened. All electrons are taken to have one mean free path λ, which isn't calculated. Correlations that make electrons heavier are left out."], "values": {"plasma_frequency_eV": 4.61, "rms_fermi_velocity_1e5_m_per_s": 6.83, "resistivity_times_mean_free_path_1e-16_ohm_m2": 17.0, "lowest_plasma_frequency_eV": 2.84, "highest_plasma_frequency_eV": 5.69, "resistivity_times_mean_free_path_along_best_axis_1e-16_ohm_m2": 11.8, "resistivity_times_mean_free_path_along_worst_axis_1e-16_ohm_m2": 34.0}, "structure": {"cell": {"a": 7.597, "b": 4.533, "c": 9.177, "beta": 111.99}, "sites": [["Sr", "2e", 0.0597, 0.25, 0.2173], ["Au", "2e", 0.3027, 0.25, 0.9745], ["Au", "2e", 0.5664, 0.25, 0.6063], ["Au", "2e", 0.8723, 0.25, 0.4723], ["Al", "2e", 0.2284, 0.25, 0.6764], ["Al", "2e", 0.5247, 0.25, 0.294], ["Al", "2e", 0.6157, 0.25, 0.8996]], "relaxed_in": "r²SCAN", "starting_structure": "a calculated one from the Alexandria database"}, "ground_state": {"method": "r²SCAN", "program": "dft", "energy_above_hull_meV_per_atom": 95, "magnetic_order": "none"}, "notes_on_the_results": {"notes": ["The plasma frequency is 5.69 eV along b, 4.83 at 4° from the normal to the ab plane and 2.84 at 4° from a, with a root mean square of 4.61. On their own k-mesh, these sums have 0.37 states per eV and atom at the Fermi level.", "The resistivity times λ is 11.8 × 10⁻¹⁶ Ω m² along b, 15.9 at 3° from the normal to the ab plane and 34.0 at 3° from a, with a harmonic mean of 17.0.", "The remaining notes are on the crystal's structure and ground state.", "Another structure of this formula, one built by analogy with a form of SrAu₃In₃, in space group Pmmn, lies 79 meV per atom below the crystal."]}, "run_times": {"this_property": ["r²SCAN single point with band energies, 13 runs (14 atoms, 168 k-points): from 18 s (bands at 198 k-points) to 62 s (bands at 1,018 k-points) on 16 vCPUs (Intel Xeon), summing to 8.7 min.", "BoltzTraP2, band interpolation and Boltzmann transport, 4 runs (14 atoms, 8 bands): from 4 s (78 irreducible k-points) to 15 s (1,420 irreducible k-points) on 4 vCPUs (AMD EPYC), summing to 32 s.", "BoltzTraP2, band interpolation and Boltzmann transport (14 atoms, 8 bands, 4,071 irreducible k-points): 41 s on 32 vCPUs (AMD EPYC).", "Together these used 2.7 vCPU-hours."]}}